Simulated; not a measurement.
{"material": "amorphous SiO₂/largely crystalline HfO₂ with an oxide layer of 50% Lu and 50% Nd", "family": "dipole layers between amorphous silica and largely crystalline hafnia", "design": {"dopant": "Lu", "codopant": "Nd", "share": 50}, "added_cations_1e14_per_cm2": {"Lu": 3.63, "Nd": 3.63}, "method": "Learned potentials made this structure. NEP89 quenched the two films, and PET-MAD relaxed them, and then, with every mass set to 25 u, melted the middle of the stack at 5000 K, held it at 3200 K for 4.5 ps, cooled it to 1400 K in 9 ps and then to 100 K, and relaxed it. r²SCAN in our DFT code at 500 eV (PAW, Γ point, dipole correction) then relaxed it for up to 12 steps, towards 0.12 eV/Å. Atoms tagged 0 stayed where the potentials put them, and those tagged 2 moved as one body. The undoped stacks' and crystalline oxides' values were calculated beforehand in our DFT code, with the same PAW files. A threshold shift is the vacuum step of a blank, which is the same stack with a layer of HfO₂, less this stack's. The learned potential is poor for open 4f shells, so it melted La in place of Nd, and only the DFT relaxation tells the two apart. There Nd is trivalent, with its 4f electrons held in the core, so their levels are left out of the gap.", "check_against_measurements": "This method missed its check: for six elements, differences between mean shifts were 0.32 V off, where 0.25 was allowed and predicting no change gives 0.44. That supports a large change's direction, and not its size. The other quantities are unchecked. No measured shift was compared for Lu. No measured shift was compared for Nd.", "limits": "There is no silicon channel, gate metal or fixed charge, and the layer was put at the interface by hand. The potentials have no explicit long-range electrostatics. PET-MAD's energies favour large dipoles more than r²SCAN's do, so it probably exaggerates differences between layers. The slab's free faces can set its gap. The melt's height is fixed by an assumed volume for each oxide, which the added thickness mostly repeats.", "note": "This is one small glass. Its step scatters from glass to glass by 0.6 to 1.2 V, depending on the layer, so only the mean of many is a prediction. A state's shares are as our DFT code divides it among the atoms, and another division would give other shares.", "caution": "Some of these results are doubtful; see the notes after them.", "zero_of_the_shifts": "The blank only adds HfO₂ to HfO₂, which should shift nothing, yet its vacuum step lies 0.26 ± 0.05 V from that of the stack with no layer, for an unknown cause. So the zero of these shifts is unsure by about that much, and those from the blank were mostly more negative than the measured ones.", "threshold_shift_of_all_cells_V": {"mean": -0.295, "standard_error": 0.064, "cells": 128, "mean_from_the_stack_with_no_layer": -0.03}, "r2SCAN": {"vacuum_step_hafnia_less_silica_eV": -1.238, "slab_gap_eV": 4.486, "highest_filled_state_shares": {"O": 0.91, "Si": 0.01, "Hf": 0.02, "Lu": 0.05, "Nd": 0.01}, "lowest_empty_state_shares": {"O": 0.4, "Si": 0.0, "Hf": 0.6, "Lu": 0.0, "Nd": 0.0}, "threshold_shift_V": -0.657, "largest_force_left_eV_per_angstrom": 0.12, "dopants": {"Lu": {"effective_coordination_number": 5.75, "oxygen_bond_angstrom": 2.223, "share_of_its_oxygens_on_Si": 0.4, "share_of_its_oxygens_on_Hf": 0.65}, "Nd": {"effective_coordination_number": 5.75, "oxygen_bond_angstrom": 2.428, "share_of_its_oxygens_on_Si": 0.55, "share_of_its_oxygens_on_Hf": 0.45}}, "Si_O_Si_bridges": 43, "oxygens_on_one_Si": 11, "O_O_bonds": 0}, "structure_from_the_learned_potentials": {"cell_angstrom": [10.5, 10.5, 29.0], "elements": "O O O O Si Si O Si Si Si Si O O Si O O O O Si O O O Si O O O Si Si O Si Si Si Si O O O O Si O O O Si O Si O O O O Si O O O O O O Si Si O Si O O O O O Si O O O O Si O O Hf O O O O O O O O O O O O O O Hf O Hf O Hf O O Hf O O O O O Hf Hf O Hf O O O O O Hf O Hf Hf Hf O Hf O Hf O Hf O O O O O O Hf Hf Hf O Hf O O O Hf Hf Hf O O O O Hf Hf O Lu Nd O O Nd O O O Lu O Lu O O O O Nd Lu O O Nd", "tags": "11100110101111110100100100100100010101110111101110000011010011101010010111211112112221122211221212112121222222211222121212121112221211212112111211111111111111111111", "positions_angstrom": [[1.767, 3.73, 10.772], [10.483, 7.279, 13.705], [0.85, 2.128, 12.664], [1.158, 9.436, 7.181], [10.282, 9.322, 7.987], [7.603, 5.758, 12.154], [4.302, 1.254, 12.24], [3.871, 9.848, 6.495], [1.591, 3.489, 12.339], [7.702, 5.45, 6.447], [3.79, 0.235, 9.372], [4.209, 6.969, 10.874], [0.869, 6.172, 10.806], [10.135, 1.098, 12.671], [6.493, 1.776, 11.162], [0.281, 10.354, 11.814], [6.388, 6.367, 6.247], [2.817, 0.739, 14.262], [8.786, 3.986, 8.84], [4.925, 8.612, 6.325], [10.284, 4.468, 9.128], [4.45, 1.598, 8.817], [5.206, 7.167, 7.008], [8.841, 1.888, 12.15], [5.641, 7.363, 8.573], [8.546, 9.056, 5.407], [3.282, 7.591, 12.069], [4.771, 2.083, 7.303], [7.656, 3.997, 5.712], [1.169, 4.921, 9.813], [1.164, 9.407, 5.569], [3.706, 4.853, 7.903], [9.131, 0.048, 5.81], [4.804, 5.003, 9.143], [3.899, 6.18, 6.968], [8.088, 3.523, 10.178], [9.299, 10.493, 7.44], [7.658, 2.8, 11.532], [7.272, 4.092, 12.511], [9.196, 5.91, 12.01], [9.624, 7.906, 7.527], [1.29, 9.823, 10.646], [2.192, 6.671, 12.841], [9.331, 3.424, 16.722], [4.922, 10.16, 10.39], [0.422, 7.996, 5.161], [2.319, 0.434, 10.064], [6.703, 6.109, 10.8], [5.374, 6.371, 9.873], [3.931, 3.467, 7.072], [6.352, 2.299, 7.171], [4.395, 0.877, 6.26], [0.125, 0.099, 5.104], [2.744, 9.601, 5.31], [4.863, 2.255, 14.731], [3.764, 1.874, 13.606], [9.46, 7.758, 5.891], [5.582, 0.864, 17.688], [7.792, 2.586, 6.518], [8.871, 6.288, 5.671], [0.758, 4.672, 13.076], [0.289, 9.758, 19.305], [2.25, 8.764, 11.428], [8.246, 1.367, 5.528], [5.6, 0.497, 11.636], [8.867, 2.793, 7.729], [2.991, 3.302, 13.186], [2.251, 5.004, 8.602], [7.91, 5.144, 8.052], [0.393, 6.215, 12.464], [3.472, 9.816, 8.083], [0.214, 9.321, 9.54], [1.868, 2.586, 18.372], [7.876, 9.192, 15.833], [1.413, 9.43, 23.894], [7.441, 5.903, 16.381], [0.353, 7.482, 18.14], [8.337, 5.907, 20.077], [5.607, 5.94, 19.911], [6.655, 5.932, 23.896], [5.607, 9.46, 19.44], [3.161, 4.327, 18.304], [1.727, 7.68, 22.077], [9.47, 9.435, 23.844], [9.467, 5.939, 23.851], [8.152, 0.495, 18.139], [7.928, 2.627, 16.238], [5.508, 0.682, 23.465], [4.258, 4.189, 21.884], [8.1, 5.935, 22.374], [8.621, 4.043, 18.143], [4.476, 7.745, 19.786], [4.257, 0.682, 21.879], [6.983, 4.184, 22.081], [7.029, 5.941, 18.384], [6.982, 0.683, 22.08], [3.11, 5.985, 20.251], [4.213, 5.942, 23.842], [0.705, 4.298, 18.25], [2.763, 0.505, 18.229], [5.512, 4.184, 23.468], [4.304, 0.576, 19.696], [6.982, 7.684, 22.083], [4.541, 4.17, 19.741], [1.731, 0.682, 22.076], [9.51, 0.684, 21.89], [9.469, 2.433, 23.845], [6.656, 9.434, 23.896], [1.728, 4.186, 22.071], [2.845, 9.431, 22.36], [4.214, 9.435, 23.834], [9.448, 0.644, 19.797], [1.563, 9.209, 17.819], [0.265, 0.682, 23.471], [9.509, 4.186, 21.891], [5.507, 7.683, 23.469], [4.397, 5.533, 15.359], [0.266, 4.182, 23.472], [8.152, 7.779, 18.221], [0.263, 7.681, 23.475], [8.456, 9.404, 20.345], [1.412, 5.928, 23.895], [2.595, 2.472, 16.506], [1.412, 2.436, 23.888], [5.982, 4.114, 18.089], [3.066, 2.428, 20.114], [6.974, 2.322, 18.406], [2.848, 5.933, 22.363], [8.098, 9.434, 22.373], [4.215, 2.434, 23.833], [9.832, 4.17, 19.814], [6.656, 2.433, 23.892], [3.031, 7.759, 18.337], [0.281, 2.274, 19.759], [8.1, 2.433, 22.371], [9.552, 7.721, 19.735], [2.847, 2.435, 22.358], [5.559, 2.307, 19.858], [8.229, 2.425, 20.144], [9.51, 7.68, 21.89], [0.338, 5.96, 20.111], [1.798, 5.985, 18.645], [6.637, 9.298, 17.521], [4.257, 7.682, 21.881], [3.957, 7.396, 16.333], [9.452, 7.06, 15.97], [2.74, 9.24, 16.105], [10.334, 2.145, 17.016], [1.458, 9.265, 14.149], [5.597, 7.424, 17.87], [9.956, 0.437, 14.107], [6.986, 6.548, 13.444], [3.874, 0.714, 16.22], [3.204, 9.417, 20.316], [6.194, 8.557, 13.998], [9.947, 4.582, 15.798], [0.201, 9.455, 16.322], [6.421, 10.061, 12.628], [1.976, 6.354, 16.514], [2.175, 4.471, 15.389], [9.183, 0.449, 16.08], [4.153, 8.258, 13.276], [5.324, 9.18, 15.932], [6.278, 4.405, 15.042]]}, "structure_after_r2SCAN": {"cell_angstrom": [10.5, 10.5, 29.0], "elements": "O O O O Si Si O Si Si Si Si O O Si O O O O Si O O O Si O O O Si Si O Si Si Si Si O O O O Si O O O Si O Si O O O O Si O O O O O O Si Si O Si O O O O O Si O O O O Si O O Hf O O O O O O O O O O O O O O Hf O Hf O Hf O O Hf O O O O O Hf Hf O Hf O O O O O Hf O Hf Hf Hf O Hf O Hf O Hf O O O O O O Hf Hf Hf O Hf O O O Hf Hf Hf O O O O Hf Hf O Lu Nd O O Nd O O O Lu O Lu O O O O Nd Lu O O Nd", "tags": "11100110101111110100100100100100010101110111101110000011010011101010010111211112112221122211221212112121222222211222121212121112221211212112111211111111111111111111", "positions_angstrom": [[1.644, 3.628, 10.726], [10.139, 7.15, 13.581], [0.613, 2.172, 12.782], [1.158, 9.436, 7.181], [10.282, 9.322, 7.987], [7.516, 5.608, 12.1], [4.369, 1.319, 12.119], [3.871, 9.848, 6.495], [1.467, 3.419, 12.294], [7.702, 5.45, 6.447], [3.775, 0.242, 9.357], [4.043, 6.866, 10.789], [0.81, 6.113, 10.764], [10.004, 1.045, 12.609], [6.499, 1.616, 10.936], [0.291, 10.392, 11.752], [6.388, 6.367, 6.247], [2.65, 0.416, 13.887], [8.786, 3.986, 8.84], [4.925, 8.612, 6.325], [10.284, 4.446, 9.06], [4.45, 1.598, 8.817], [5.206, 7.167, 7.008], [8.732, 1.806, 12.034], [5.641, 7.363, 8.573], [8.546, 9.056, 5.407], [3.154, 7.558, 11.984], [4.771, 2.083, 7.303], [7.656, 3.997, 5.712], [1.145, 4.876, 9.776], [1.164, 9.407, 5.569], [3.706, 4.853, 7.903], [9.131, 0.048, 5.81], [4.812, 4.971, 9.117], [3.899, 6.18, 6.968], [8.044, 3.533, 10.149], [9.299, 10.493, 7.44], [7.558, 2.703, 11.412], [7.082, 3.945, 12.424], [9.108, 5.66, 11.879], [9.624, 7.906, 7.527], [1.301, 9.871, 10.587], [1.901, 6.872, 12.788], [8.888, 3.046, 16.435], [4.865, 10.071, 10.354], [0.422, 7.996, 5.161], [2.299, 0.509, 10.02], [6.6, 6.085, 10.808], [5.304, 6.356, 9.852], [3.931, 3.467, 7.072], [6.352, 2.299, 7.171], [4.395, 0.877, 6.26], [0.125, 0.099, 5.104], [2.744, 9.601, 5.31], [4.544, 1.991, 14.729], [3.592, 1.651, 13.463], [9.46, 7.758, 5.891], [5.086, 0.47, 17.509], [7.792, 2.586, 6.518], [8.871, 6.288, 5.671], [0.78, 4.677, 13.048], [-0.206, 9.301, 19.008], [2.275, 8.803, 11.302], [8.246, 1.367, 5.528], [5.586, 0.416, 11.556], [8.867, 2.793, 7.729], [2.863, 3.118, 13.096], [2.251, 5.004, 8.602], [7.91, 5.144, 8.052], [0.249, 6.141, 12.391], [3.472, 9.816, 8.083], [0.206, 9.328, 9.532], [1.343, 2.136, 18.057], [7.496, 8.799, 15.577], [0.901, 8.997, 23.569], [7.057, 5.486, 16.143], [-0.122, 7.061, 17.792], [7.852, 5.479, 19.77], [5.108, 5.52, 19.61], [6.144, 5.498, 23.572], [5.127, 9.034, 19.181], [2.689, 3.905, 17.886], [1.216, 7.246, 21.752], [8.959, 9.002, 23.519], [8.955, 5.506, 23.526], [7.666, 0.094, 17.836], [7.513, 2.259, 15.875], [4.996, 0.249, 23.14], [3.746, 3.756, 21.559], [7.588, 5.502, 22.05], [8.151, 3.6, 17.862], [3.992, 7.322, 19.468], [3.746, 0.249, 21.554], [6.471, 3.751, 21.756], [6.556, 5.537, 18.096], [6.47, 0.25, 21.756], [2.61, 5.529, 19.91], [3.702, 5.509, 23.517], [0.24, 3.876, 17.981], [2.277, 0.071, 17.957], [5.0, 3.75, 23.144], [3.815, 0.168, 19.4], [6.47, 7.25, 21.758], [4.026, 3.768, 19.401], [1.219, 0.249, 21.752], [8.998, 0.25, 21.566], [8.958, 2.0, 23.521], [6.144, 9.0, 23.572], [1.216, 3.753, 21.746], [2.334, 8.998, 22.036], [3.703, 9.001, 23.509], [8.97, 0.221, 19.492], [1.115, 8.796, 17.525], [-0.247, 0.248, 23.147], [8.997, 3.753, 21.567], [4.995, 7.25, 23.144], [4.082, 5.158, 15.127], [-0.246, 3.749, 23.148], [7.698, 7.376, 17.927], [-0.249, 7.247, 23.15], [7.949, 8.986, 20.02], [0.9, 5.495, 23.57], [2.07, 1.951, 16.219], [0.9, 2.002, 23.563], [5.513, 3.706, 17.793], [2.564, 2.025, 19.783], [6.472, 1.931, 18.16], [2.336, 5.5, 22.039], [7.586, 9.0, 22.048], [3.703, 2.001, 23.508], [9.36, 3.771, 19.515], [6.144, 2.0, 23.568], [2.577, 7.353, 18.013], [-0.218, 1.844, 19.478], [7.588, 2.0, 22.046], [9.094, 7.326, 19.416], [2.335, 2.002, 22.034], [5.063, 1.934, 19.603], [7.728, 1.98, 19.847], [8.998, 7.247, 21.566], [-0.146, 5.574, 19.784], [1.319, 5.578, 18.296], [6.22, 8.903, 17.334], [3.745, 7.249, 21.556], [3.559, 7.059, 15.957], [9.062, 6.647, 15.689], [2.32, 8.891, 15.812], [9.861, 1.75, 16.787], [1.029, 9.049, 13.947], [5.149, 7.027, 17.573], [9.7, 0.237, 13.941], [6.986, 6.38, 13.427], [3.477, 0.292, 15.972], [2.708, 8.988, 19.994], [6.088, 8.379, 13.896], [9.515, 4.221, 15.546], [-0.227, 9.101, 16.043], [6.341, 10.0, 12.614], [1.556, 5.986, 16.198], [2.043, 4.045, 15.291], [8.738, 0.086, 15.82], [4.093, 7.998, 13.212], [4.946, 8.893, 15.746], [5.99, 4.037, 14.799]]}, "notes_on_the_results": {"known_limit": "Where our DFT code holds a lanthanide's 4f shell in the core, it uses pslibrary's PAW files with an added f projector. That projector was set by agreement with VASP, so a repeat in VASP isn't wholly independent. "}, "run_times": ["melt and quench of 2 cells with the learned potential PET-MAD, 64 runs (164 atoms): 2,451 to 6,297 s each on 4 vCPUs (AMD EPYC, Intel Xeon).", "r²SCAN relaxation in our DFT code, 128 runs (164 atoms): 128 to 1,250 s each on 16 vCPUs (AMD EPYC, Intel Xeon).", "HSE06 single point in our DFT code, 4 runs (164 atoms): 422 to 1,020 s each on 16 vCPUs (AMD EPYC, Intel Xeon)."]}